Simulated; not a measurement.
{"formula": "IrSn2", "space_group": "Fm-3m", "property": "relaxed structure and ground state", "method": {"name": "B3LYP", "program": "dft", "in_general": "The crystal is relaxed with density functional theory in a plane-wave PAW code, using B3LYP, a hybrid functional that was fitted to molecules, with a fifth of exact exchange, with spin. DFT starts from a learned potential's guess (PET-MAD or PET-OMat) where that lies near the starting structure, and from the starting structure too where the guess goes far. A few collinear magnetic orders are tried wherever a moment survives, and the relaxation keeps the starting symmetry unless such an order lowers it. All this is at 0 K, for perfectly ordered crystals, without zero-point energy, spin–orbit coupling, a Hubbard U or long-range dispersion forces. Here r²SCAN relaxes each crystal first and searches its magnetic orders. B3LYP then relaxes it again on a coarser k-mesh, and its energy is corrected to the usual mesh by the change that r²SCAN shows between the two. In HSE06, where we tested it, that leaves an error of about 2 meV per atom in an insulator, and up to 20 in a metal. Where both functionals give a crystal no moments and a gap of over 0.15 eV, and r²SCAN shows that the coarser mesh displaces its structure, that is corrected in the same way."}, "notes": ["B3LYP began from r²SCAN's result, and ran on a coarser k-mesh. Its energy is corrected to the usual mesh by the change that r²SCAN shows between the two, which in a metal leaves it uncertain by 5 to 20 meV per atom."], "values": {"volume_Å3_per_atom": 22.33, "density_g_per_cm3": 10.65, "formation_energy_eV_per_atom": -0.257, "band_gap_eV": 0.0, "magnetic_order": "none"}, "structure": {"cell": {"a": 6.447}, "sites": [["Ir", "4a", 0, 0, 0], ["Sn", "8c", 0.25, 0.25, 0.25]], "relaxed_in": "B3LYP", "starting_structure": "a measured one from the Crystallography Open Database", "before_relaxation": {"space_group": "Fm-3m", "cell": {"a": 6.338}, "sites": [["Ir", "4a", 0, 0, 0], ["Sn", "8c", 0.25, 0.25, 0.25]]}}, "measured": ["Measured at an unlisted temperature: a = 6.338 Å (Wyckoff, Crystal Structures, volume 1, 1963; COD 9009019). The relaxed volume is 5.2% larger."], "notes_on_the_results": {"notes": ["Relaxed IrSn₂: space group Fm-3m, 3 atoms in the primitive cell, 22.33 Å³ per atom, 10.65 g/cm³", "Neighbours: Ir has 8 Sn at 2.79 Å [cube]. Sn has 4 Ir at 2.79 Å and 6 Sn at 3.22 Å.", "Formation energy: −0.257 eV per atom, from fcc Ir (space group Fm-3m) and grey Sn (space group Fd-3m).", "Magnetism: no moments. No lower state with moments came from a search in r²SCAN, or from a start with high spins in B3LYP.", "r²SCAN had relaxed the crystal to 21.51 Å³ per atom.", "Band gap (B3LYP): none, so it is a metal."]}, "run_times": {"this_calculation": ["r²SCAN single point, 6 runs (3 atoms): from 4 s (5×5×5 k-mesh, spin-polarised) to 11 s (8×8×8 k-mesh, spin-polarised, light settings) on 4 vCPUs (Intel Xeon), summing to 40 s.", "r²SCAN relaxation, 2 runs (3 atoms): 5 s (8×8×8 k-mesh, 4 steps) and 20 s (15×15×15 k-mesh, 5 steps) on 4 vCPUs (Intel Xeon).", "B3LYP single point, 3 runs (3 atoms, 7×7×7 k-mesh): from 15 s to 38 s (spin-polarised) on 16 vCPUs (AMD EPYC), summing to 70 s.", "B3LYP relaxation (3 atoms, 7×7×7 k-mesh, 5 steps): 56 s on 16 vCPUs (AMD EPYC).", "Together these used 38 vCPU-minutes."]}}